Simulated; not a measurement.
{"subject": "A step of wet etching: the Hf–O bond of Hf(OH)F₂–OHf(OH)₃, attacked in water by HCl, with 3 further water molecules", "context": "The cluster is a free molecule that stands for one site of HfO₂, with no lattice to hold it. A metal starts with at most four neighbours here, fewer than it has in many solids, and so may react far more easily than its film. Its levels include its uptake of water, which is taken to be fast, so they aren't like for like with a nonmetal's. It can take up only the case's own few waters, which it shares with any second metal, so it may still have too few. The etchant is met in hydrochloric acid and the SC-2 clean. Clusters and etchants are crossed systematically, so this needn't be a workable etch, and one step's rate isn't a film's etch rate.", "cluster_smiles": "[OH][Hf]([OH])([OH])[O:2][Hf:1]([OH])([F])[F]", "etchant_smiles": "[ClH:3]", "numbered_atoms": "1 is the centre, 2 leaves it, and 3 or an atom like it attacks. Protons on N, O, S and halogens are free to move, so the names are of the starting forms.", "total_charge": 0, "method": {"search": "A learned potential (OrbMol-v2), with a correction for the solvent that we fitted to DFT, searched at random for the complexes, intermediates and saddles, with protons passing directly or by way of the other molecules. It kept only paths on which the named etchant breaks the named bond, though a water may bind the centre too, and which leave the cluster's other bonds whole. So an attack by another of the molecules, on another bond or on a capping group may be faster. It also left out structures with a further bridge to a metal, which can be much lower. Most of that search ran on a quicker network that we taught to copy the potential, which then refined the lowest. A second search tried more of the waters on each metal, and other ways of sharing them and their protons, at the minima and saddles of the likelier paths, and a third did so again at those that then seemed to decide the barrier. DFT converged those that seemed clearly lower, and ωB97M-V chose among them. B3LYP-D4 binds each of a metal's ligands about 10 kJ/mol more weakly than ωB97M-V. That, and its liking for H₃O⁺, were then allowed for in choosing those forms, the paths and the side wells. All structures are closed shells, so no path by way of radicals, or of the solid's own electrons and holes, was searched.", "structures_and_vibrations": "B3LYP-D4 in PySCF, in a C-PCM continuum of water with SMD's radii (but at least 2 Å for metals), then converged the lowest candidates, followed each saddle downhill to both its ends by relaxations in short steps, and gave the vibrations, by differences of its forces. Its basis is def2-SVP on H to F, and def2-TZVP on heavier atoms without the main groups' f functions, with diffuse functions on N, chalcogens and halogens. Every structure, vibration and energy here is from DFT or beyond. ", "energies": "Final energies are single points by PySCF, in the def2-TZVPD basis with density fitting, in SMD's continuum of water at 25 °C, with SMD18's radii for Br and I and at least 2 Å for each metal. Elements past Kr have def2's scalar-relativistic core potentials, and there is no other relativity, no spin–orbit coupling and no counterpoise correction. The second continuum is C-PCM, with 1.2 times the van der Waals radii (1.32 Å for H, and at least 2.4 Å for metals) and no surface tensions. The values in a vacuum are on the same structures. There most ions with two or more negative charges don't bind their last electrons, which only the basis holds in. CCSD(T) is a composite estimate of its basis limit in a vacuum, with ωB97M-V's solvation energy added: Hartree–Fock in quadruple zeta, MP2's correlation extrapolated from triple and quadruple zeta (both by PySCF), and Psi4's DLPNO-CCSD(T) less its local MP2 in triple zeta, with its normal cut-offs, but for a tight one on pairs and looser ones on triples. The bases are jun-cc-pV(n+d)Z for H, B to F and Al to Cl, cc-pwCVnZ for the d block, and aug-cc-pwCVnZ less its highest diffuse shell for the heavier p block, with core potentials from Cu on. The d block's outer cores and the heavier p block's d shells are correlated, and other cores are frozen. On 14 small reactions of ours, the local approximation was 0.014 eV (0.6% of their mean size) from canonical CCSD(T) on average, and at most 0.04 eV (3%), and bound every complex a little too weakly.", "charges_and_bond_orders": "Charges, Wiberg's bond orders (both in intrinsic atomic orbitals) and frontier levels are ωB97M-V's in SMD. Atoms are numbered by their lines in that point's own structure, and angles are in degrees.", "free_energies": "A free energy adds to each method's energy the zero-point and thermal terms of a rigid rotor and harmonic oscillator, with Grimme's free-rotor entropy for soft modes, at 1 mol/L. Each state is the lowest arrangement that was found for it, with no symmetry number or entropy of conformers, so values are for one bond. Changes of conformer and of hydrogen bonds, the moves of protons away from an intermediate's centre or within the reactants' and products' complexes, and a metal's uptake of water are all taken to be fast.", "barriers_and_rates": "The barrier is the largest rise in free energy along the path, from the separate reactants, their complex, or any intermediate that is reached before that rise's top. B3LYP-D4, with estimated thermal terms, judges which minima off the path are so reached. But where such a minimum seemed deep enough to raise the barrier, and its way in lay within about 30 kJ/mol of that top, ωB97M-V at 25 °C settles it for all methods. Every method's barrier is along the path that is lowest by ωB97M-V, which needn't be its own lowest. Rates are Eyring's, with no tunnelling or recrossing. The continuum is that of pure water at 25 °C at every temperature, which is a rough stand-in for a hot or concentrated bath, and its own entropy is counted in the energy. Bringing molecules together costs a gas's entropy here, so a barrier from the separate reactants probably grows too fast with temperature, by roughly 15 kJ/mol in 100 K, and these rates give no reliable activation energy."}, "known_errors": "These calculations missed their check against measurements, in every method. On 31 measured rates of molecules in water, ωB97M-V's barriers are 13 kJ/mol (17%) off on average, which is over a hundredfold in rate. It orders 49 of 53 clearly different pairs of molecules' rates rightly, but its differences are about as far off as the measured ones are large. Against 19 etch rates of Si, Ge and their compounds, each taken as one site's barrier, it's 27 kJ/mol (30%) off, and orders only 16 of 21 clear pairs rightly, so it doesn't predict selectivities. Its 22 activation energies are 30 kJ/mol (51%) too low on average. No molecule tested an oxidation, fluoride's attack on Si, or any bond of Si or Ge but Si–O, and nothing tested HfO₂, ZrO₂, a low-k film or any III–V compound but AlN. For metals, ωB97M-V's barriers are 15 kJ/mol (29%) too low on average for eight exchanges on dissolved Al and Ga. Against nine etch rates of metals' oxides they are 44 (54%) too low, and order only 8 of 14 clear pairs rightly. In our own tests, three new searches in place of the one, with an earlier and less thorough way of following them up, moved 102 barriers by 4 kJ/mol (6%) on average, 13 of them by over 10, and by at most 26. Converging and vibrating the structures again in a triple-zeta basis on every atom moved 21 smaller cases' barriers by 1.2 kJ/mol (1.4%) on average, and by at most 4. The forces leave out the grid's response. Adding it, on a finer grid, moved 34 structures' free energies by 0.3 kJ/mol on average (0.4% of a typical barrier), and by at most 3.", "separate_reactants": {"about": "The zero of every level is the cluster alone at 1 mol/L, and the etchant together with its waters at 1 mol/L, each in the continuum. That leaves out the coming together of Cl⁻ and H₃O⁺ from a dilute bath, whose free energy is +22 kJ/mol by ωB97M-V at 1 mol/L, from three waters round each. Its metal has taken up no more water there, so the other levels include any that it then binds.", "cluster": {"centre": "Hf6", "centre's_charge": 1.98, "centre's_neighbours": [{"atoms": "Hf6–O5", "group": "O(Hf), which leaves", "length_ang": 1.943, "bond_order": 0.97, "charge": -0.85, "hydrogen_bonds_accepted": 0}, {"atoms": "Hf6–O7", "group": "OH", "length_ang": 1.971, "bond_order": 0.9, "charge": -0.88, "hydrogen_bonds_accepted": 0, "angle_from_the_leaving_atom": 102}, {"atoms": "Hf6–F8", "group": "F", "length_ang": 1.971, "bond_order": 0.71, "charge": -0.57, "hydrogen_bonds_accepted": 0, "angle_from_the_leaving_atom": 109}, {"atoms": "Hf6–F9", "group": "F", "length_ang": 1.972, "bond_order": 0.71, "charge": -0.57, "hydrogen_bonds_accepted": 0, "angle_from_the_leaving_atom": 110}], "highest_filled_eV": -11.119, "lowest_empty_eV": 0.502, "imaginary_modes_counted_as_real_per_cm": ["1i"]}, "etchant_with_its_waters": {"molecules": "Cl⁻ + H₃O⁺ + 2 H₂O", "highest_filled_eV": -9.665}}, "mechanism": "binding first: the metal takes a new group, beside its waters or in place of one, and the bond breaks afterwards", "lowest_path_found": [{"point": "the reactants' complex", "molecules": "Hf₂H₁₁O₈F₂⁺ + Cl⁻", "free_energy_at_25_C_kJ_per_mol": {"ωB97M-V": -126.4, "PBE0-D3(BJ)": -100.1, "r²SCAN-D4": -112.9, "LC-ωPBE-D3(BJ)": -117.8, "ωB97M-V in C-PCM": -159.5}, "energy_without_thermal_terms_by_ωB97M-V_kJ_per_mol": -201.0, "centre": "Hf6", "centre's_charge": 1.9, "centre's_neighbours": [{"atoms": "Hf6–O5", "group": "O(Hf), which leaves", "length_ang": 1.96, "bond_order": 0.92, "charge": -0.83, "hydrogen_bonds_accepted": 0}, {"atoms": "Hf6–O7", "group": "OH", "length_ang": 2.019, "bond_order": 0.76, "charge": -0.85, "hydrogen_bonds_accepted": 1, "angle_from_the_leaving_atom": 102}, {"atoms": "Hf6–F8", "group": "F", "length_ang": 1.995, "bond_order": 0.67, "charge": -0.59, "hydrogen_bonds_accepted": 0, "angle_from_the_leaving_atom": 121}, {"atoms": "Hf6–F9", "group": "F", "length_ang": 1.99, "bond_order": 0.69, "charge": -0.58, "hydrogen_bonds_accepted": 0, "angle_from_the_leaving_atom": 99}, {"atoms": "Hf6–O12", "group": "OH₂", "length_ang": 2.272, "bond_order": 0.35, "charge": -0.72, "hydrogen_bonds_accepted": 0, "angle_from_the_leaving_atom": 88}]}, {"point": "saddle 1", "what": "Between the two ends of its descents, Hf6–Cl10 forms.", "unstable_mode_per_cm": "67i", "that_mode_mostly_changes": ["Hf6–Cl10"], "free_energy_at_25_C_kJ_per_mol": {"ωB97M-V": -110.4, "PBE0-D3(BJ)": -78.3, "r²SCAN-D4": -93.1, "LC-ωPBE-D3(BJ)": -104.1, "ωB97M-V in C-PCM": -143.3}, "energy_without_thermal_terms_by_ωB97M-V_kJ_per_mol": -178.9, "centre": "Hf6", "centre's_charge": 1.88, "centre's_neighbours": [{"atoms": "Hf6–O5", "group": "OH(Hf), which leaves", "length_ang": 2.107, "bond_order": 0.55, "charge": -0.81, "hydrogen_bonds_accepted": 0}, {"atoms": "Hf6–O7", "group": "OH₂", "length_ang": 2.227, "bond_order": 0.39, "charge": -0.72, "hydrogen_bonds_accepted": 0, "angle_from_the_leaving_atom": 80}, {"atoms": "Hf6–F8", "group": "F", "length_ang": 1.978, "bond_order": 0.7, "charge": -0.57, "hydrogen_bonds_accepted": 0, "angle_from_the_leaving_atom": 91}, {"atoms": "Hf6–F9", "group": "F", "length_ang": 1.962, "bond_order": 0.74, "charge": -0.55, "hydrogen_bonds_accepted": 0, "angle_from_the_leaving_atom": 119}, {"atoms": "Hf6–Cl10", "group": "Cl", "length_ang": 3.4, "bond_order": 0.14, "charge": -0.72, "hydrogen_bonds_accepted": 2, "angle_from_the_leaving_atom": 75}, {"atoms": "Hf6–O12", "group": "OH", "length_ang": 1.978, "bond_order": 0.9, "charge": -0.86, "hydrogen_bonds_accepted": 0, "angle_from_the_leaving_atom": 134}]}, {"point": "intermediate 1", "what": "an intermediate with the bond whole, and a new group other than water on the metal", "molecules": "Hf₂H₁₁O₈ClF₂", "free_energy_at_25_C_kJ_per_mol": {"ωB97M-V": -163.4, "PBE0-D3(BJ)": -127.1, "r²SCAN-D4": -142.5, "LC-ωPBE-D3(BJ)": -159.0, "ωB97M-V in C-PCM": -218.9}, "energy_without_thermal_terms_by_ωB97M-V_kJ_per_mol": -226.7, "centre": "Hf6", "centre's_charge": 1.73, "centre's_neighbours": [{"atoms": "Hf6–O5", "group": "OH(Hf), which leaves", "length_ang": 2.15, "bond_order": 0.5, "charge": -0.82, "hydrogen_bonds_accepted": 0}, {"atoms": "Hf6–O7", "group": "OH₂", "length_ang": 2.243, "bond_order": 0.37, "charge": -0.73, "hydrogen_bonds_accepted": 0, "angle_from_the_leaving_atom": 85}, {"atoms": "Hf6–F8", "group": "F", "length_ang": 1.982, "bond_order": 0.7, "charge": -0.57, "hydrogen_bonds_accepted": 0, "angle_from_the_leaving_atom": 92}, {"atoms": "Hf6–F9", "group": "F", "length_ang": 1.992, "bond_order": 0.69, "charge": -0.58, "hydrogen_bonds_accepted": 0, "angle_from_the_leaving_atom": 172}, {"atoms": "Hf6–Cl10", "group": "Cl", "length_ang": 2.549, "bond_order": 0.64, "charge": -0.58, "hydrogen_bonds_accepted": 0, "angle_from_the_leaving_atom": 89}, {"atoms": "Hf6–O12", "group": "OH", "length_ang": 2.05, "bond_order": 0.68, "charge": -0.83, "hydrogen_bonds_accepted": 1, "angle_from_the_leaving_atom": 87}]}, {"point": "saddle 2", "what": "Between the two ends of its descents, Hf6–O5 breaks.", "unstable_mode_per_cm": "86i", "that_mode_mostly_changes": ["O5–Hf6"], "free_energy_at_25_C_kJ_per_mol": {"ωB97M-V": -95.6, "PBE0-D3(BJ)": -66.0, "r²SCAN-D4": -80.6, "LC-ωPBE-D3(BJ)": -90.8, "ωB97M-V in C-PCM": -144.0}, "energy_without_thermal_terms_by_ωB97M-V_kJ_per_mol": -157.1, "centre": "Hf6", "centre's_charge": 1.79, "centre's_neighbours": [{"atoms": "Hf6–O5", "group": "OH(Hf), which leaves", "length_ang": 3.24, "bond_order": 0.06, "charge": -0.85, "hydrogen_bonds_accepted": 0}, {"atoms": "Hf6–O7", "group": "OH", "length_ang": 2.039, "bond_order": 0.71, "charge": -0.84, "hydrogen_bonds_accepted": 1, "angle_from_the_leaving_atom": 74}, {"atoms": "Hf6–F8", "group": "F", "length_ang": 1.991, "bond_order": 0.65, "charge": -0.58, "hydrogen_bonds_accepted": 1, "angle_from_the_leaving_atom": 60}, {"atoms": "Hf6–F9", "group": "F", "length_ang": 1.958, "bond_order": 0.75, "charge": -0.55, "hydrogen_bonds_accepted": 0, "angle_from_the_leaving_atom": 175}, {"atoms": "Hf6–Cl10", "group": "Cl", "length_ang": 2.534, "bond_order": 0.67, "charge": -0.56, "hydrogen_bonds_accepted": 0, "angle_from_the_leaving_atom": 86}, {"atoms": "Hf6–O12", "group": "OH", "length_ang": 2.047, "bond_order": 0.69, "charge": -0.83, "hydrogen_bonds_accepted": 1, "angle_from_the_leaving_atom": 86}]}, {"point": "the products' complex", "molecules": "HfH₅O₃ClF₂ + HfH₆O₅", "free_energy_at_25_C_kJ_per_mol": {"ωB97M-V": -112.7, "PBE0-D3(BJ)": -88.1, "r²SCAN-D4": -100.1, "LC-ωPBE-D3(BJ)": -111.9, "ωB97M-V in C-PCM": -165.5}, "energy_without_thermal_terms_by_ωB97M-V_kJ_per_mol": -178.3, "centre": "Hf6", "centre's_charge": 1.74, "centre's_neighbours": [{"atoms": "Hf6–O5", "group": "OH₂(Hf), which leaves", "length_ang": 4.036, "bond_order": 0, "charge": -0.72, "hydrogen_bonds_accepted": 0}, {"atoms": "Hf6–O1", "group": "OH", "length_ang": 2.042, "bond_order": 0.7, "charge": -0.82, "hydrogen_bonds_accepted": 1}, {"atoms": "Hf6–O7", "group": "OH₂", "length_ang": 2.209, "bond_order": 0.41, "charge": -0.72, "hydrogen_bonds_accepted": 0}, {"atoms": "Hf6–F8", "group": "F", "length_ang": 1.979, "bond_order": 0.71, "charge": -0.56, "hydrogen_bonds_accepted": 0}, {"atoms": "Hf6–F9", "group": "F", "length_ang": 1.979, "bond_order": 0.7, "charge": -0.57, "hydrogen_bonds_accepted": 0}, {"atoms": "Hf6–Cl10", "group": "Cl", "length_ang": 2.539, "bond_order": 0.66, "charge": -0.57, "hydrogen_bonds_accepted": 0}, {"atoms": "Hf6–O12", "group": "OH₂", "length_ang": 2.207, "bond_order": 0.41, "charge": -0.71, "hydrogen_bonds_accepted": 0}]}], "barrier": {"at_25_C_kJ_per_mol": {"ωB97M-V": 67.8, "PBE0-D3(BJ)": 61.1, "r²SCAN-D4": 61.9, "LC-ωPBE-D3(BJ)": 68.1, "ωB97M-V in C-PCM": 75.0}, "range_over_the_methods_kJ_per_mol": 13.9, "that_range_as_percent_of_ωB97M-V's_barrier": 21, "by_ωB97M-V_it_runs": "from intermediate 1 to saddle 2", "its_parts_by_ωB97M-V_kJ_per_mol": {"energy_in_a_vacuum": 63.7, "the_continuum": 5.9, "zero_point_energy": -2.7, "thermal_enthalpy": -1.1, "minus_T_times_entropy": 2.0}, "the_same_rise_by_the_structures'_B3LYP-D4_kJ_per_mol": 58.3}, "rates": [{"celsius": 25, "barrier_by_ωB97M-V_kJ_per_mol": 67.8, "log10_of_the_rate_per_second_with_1_mol_per_L_of_etchant_with_its_parts_together": {"ωB97M-V": 0.9, "PBE0-D3(BJ)": 2.1, "r²SCAN-D4": 2.0, "LC-ωPBE-D3(BJ)": 0.9, "ωB97M-V in C-PCM": -0.3}}, {"celsius": 80, "barrier_by_ωB97M-V_kJ_per_mol": 68.1, "log10_of_the_rate_per_second_with_1_mol_per_L_of_etchant_with_its_parts_together": {"ωB97M-V": 2.8, "PBE0-D3(BJ)": 3.8, "r²SCAN-D4": 3.7, "LC-ωPBE-D3(BJ)": 2.7, "ωB97M-V in C-PCM": 1.7}}], "net_reaction": {"about": "That bond's reaction with the neutral reagent, between separate molecules in the continuum with no explicit water, each at 1 mol/L but for water, which is pure. Against eight measured equilibria, ωB97M-V's net reactions are 28 kJ/mol (109%) too favourable for the four in which HF replaces a borate's OH, and 6 (47%) off on average for the rest.", "smiles": "Cl + [OH][Hf]([OH])([OH])[O][Hf]([OH])([F])[F] >> [OH][Hf]([F])([F])[Cl] + [OH][Hf]([OH])([OH])[OH]", "free_energy_at_25_C_kJ_per_mol": {"ωB97M-V": -16.8, "PBE0-D3(BJ)": -18.8, "r²SCAN-D4": -16.6, "LC-ωPBE-D3(BJ)": -16.1, "CCSD(T)": -9.5, "ωB97M-V in C-PCM": -20.5}, "energy_without_thermal_terms_by_ωB97M-V_kJ_per_mol": -2.7}, "other_saddles_or_held_points": {"about": "These are the structures' own B3LYP-D4 energies, with no thermal terms, above the reactants' complex. None is on the paths above.", "list": [{"between": ["the products' complex", "an intermediate with the bond whole, and a new group other than water on the metal"], "is_a_saddle": true, "energy_kJ_per_mol": 47.3, "changing_bonds_ang": ["O–Hf 3.27"]}]}, "starts_in_the_search": 11156, "series": ["M(OH)F₂–OM(OH)₃, in which what changes is the element M", "Hf(OH)F₂–OHf(OH)₃ with each etchant"], "structures_ang": {"the separate cluster": ["O 1.683 0.067 -0.685", "Hf -0.242 -0.059 -1.223", "O -0.786 1.502 -2.319", "O -0.652 -1.761 -2.159", "O -1.192 -0.038 0.526", "Hf -0.588 0.004 2.372", "O 1.368 0.144 2.162", "F -1.040 -1.706 3.243", "F -1.284 1.608 3.284", "H 2.404 -0.442 -1.083", "H -0.493 2.421 -2.253", "H -0.869 -1.860 -3.098", "H 1.692 0.121 1.233"], "the reactants' complex": ["O 2.503 -1.074 -0.698", "Hf 0.186 -0.924 -0.569", "O 0.611 0.099 -2.561", "O 0.367 -1.571 1.352", "O -1.695 -0.342 -0.336", "Hf -2.613 0.848 0.922", "O -1.287 2.356 1.129", "F -4.161 0.209 2.007", "F -3.836 1.768 -0.350", "Cl 3.204 1.723 -2.056", "O 0.856 1.144 0.083", "O -1.499 -0.217 2.592", "O -0.069 -2.624 -1.571", "H 2.943 -0.276 -1.087", "H 1.413 0.689 -2.595", "H 1.206 -1.758 1.797", "H 0.473 -3.075 -2.231", "H 0.154 1.755 0.448", "H 0.660 -0.481 -3.339", "H 2.966 -1.256 0.137", "H -2.007 -0.771 3.205", "H -0.735 -0.782 2.239", "H 1.516 1.652 -0.434", "H -1.156 2.907 1.914"], "saddle 1": ["O -0.989 -1.049 0.894", "Hf 0.116 -1.258 -1.138", "O -1.868 -0.308 -1.757", "O 1.731 -1.672 0.051", "O 0.502 0.889 -0.763", "Hf 0.675 2.119 0.939", "O 1.797 0.332 1.650", "F -0.032 3.671 -0.062", "F 2.360 3.078 1.237", "Cl -2.657 1.531 0.596", "O 0.977 -1.037 -2.934", "O -0.293 2.230 2.660", "O -0.624 -3.041 -1.442", "H -0.398 -0.981 1.662", "H -2.596 -0.915 -1.969", "H 1.850 -2.545 0.454", "H -1.163 -3.829 -1.548", "H 1.513 -0.273 -3.188", "H -2.233 0.359 -1.116", "H -1.604 -0.273 0.961", "H -1.235 2.012 2.730", "H 0.496 1.386 -1.598", "H 1.847 -0.522 1.091", "H 1.829 0.097 2.590"], "intermediate 1": ["O -1.890 -0.328 0.291", "Hf 0.025 -0.710 1.413", "O -0.901 1.024 2.638", "O 1.552 -0.534 2.685", "O 0.652 0.909 0.075", "Hf 0.609 1.303 -2.038", "O 1.115 -0.872 -2.245", "F 0.268 3.234 -1.756", "F 0.633 1.395 -4.028", "Cl 3.129 1.683 -1.971", "O 0.847 -1.984 0.040", "O -1.357 0.726 -1.985", "O -1.067 -2.056 2.422", "H -1.772 0.066 -0.643", "H -0.289 1.679 3.013", "H 1.634 -0.112 3.550", "H -1.962 -2.379 2.256", "H 0.623 -2.926 0.034", "H -1.616 1.532 2.219", "H -2.533 -1.050 0.234", "H -1.803 0.336 -2.751", "H 1.114 1.596 0.583", "H 1.947 -1.136 -2.669", "H 1.040 -1.396 -1.366"], "saddle 2": ["O 1.866 -2.540 -0.648", "Hf 0.666 -1.239 0.871", "O -0.762 -1.305 -0.891", "O 2.266 -1.311 2.072", "O -0.369 0.250 1.725", "Hf -1.607 2.484 -0.268", "O 0.415 2.600 -0.495", "F -2.812 1.351 0.841", "F -2.504 3.836 -1.364", "Cl -1.397 4.076 1.692", "O 1.577 0.303 -0.470", "O -1.643 1.003 -1.682", "O -0.262 -2.856 1.564", "H 2.433 -3.233 -0.270", "H -1.129 -0.418 -1.224", "H 3.041 -0.736 2.106", "H -1.006 -3.400 1.275", "H 1.143 1.224 -0.515", "H -1.509 -1.919 -0.827", "H 1.364 -2.962 -1.366", "H -1.265 1.171 -2.558", "H -1.335 0.312 1.761", "H 1.898 0.079 -1.356", "H 0.931 3.230 0.028"], "the products' complex": ["O 2.398 0.174 -0.230", "Hf -1.351 0.549 1.585", "O -1.358 -1.343 0.790", "O -1.279 0.747 3.588", "O 0.853 0.131 1.838", "Hf 1.782 -0.577 -2.025", "O 0.486 -1.941 -0.869", "F 3.006 0.622 -3.016", "F 2.966 -2.156 -2.168", "Cl 0.550 -1.160 -4.167", "O -0.574 1.995 0.350", "O 0.123 0.868 -1.851", "O -3.244 0.941 1.316", "H -0.266 -1.699 -0.209", "H -2.206 -1.728 0.527", "H -2.088 0.902 4.095", "H -4.175 1.136 1.183", "H 1.110 -0.625 2.389", "H -0.656 0.845 -2.427", "H 2.992 0.936 -0.162", "H 1.472 0.136 1.029", "H -0.139 1.347 -0.984", "H -1.117 2.772 0.149", "H 0.715 -2.873 -0.732"]}, "run_times": ["search by a learned potential (OrbMol-v2) plus a model of solvation (24 atoms): 629 s on 32 vCPUs (Intel Xeon).", "convergence of saddles, with the descents to their ends, by B3LYP-D4 in C-PCM water, in PySCF, 6 runs (24 atoms): 776 to 1,863 s each on 16 vCPUs (AMD EPYC, Intel Xeon).", "relaxation of the lowest candidates by B3LYP-D4 in C-PCM water, in PySCF, 5 runs (24 atoms): 342 to 1,157 s each on 16 vCPUs (AMD EPYC, Intel Xeon).", "search by a learned potential (OrbMol-v2) plus a model of solvation, 6 runs (11 to 24 atoms): 124 to 1,210 s each on 16 vCPUs (AMD EPYC, Intel Xeon).", "vibrations by B3LYP-D4 in C-PCM water, in PySCF, 6 runs (24 atoms): 500 to 775 s each on 32 vCPUs (AMD EPYC, Intel Xeon).", "def2-TZVPD single points in PySCF, in four functionals in SMD water, and in ωB97M-V also in C-PCM and a vacuum, 7 runs (24 atoms): 664 to 917 s each on 8 vCPUs (AMD EPYC, Intel Xeon).", "relaxation of the lowest candidates by B3LYP-D4 in C-PCM water, in PySCF (13 atoms): 387 s on 8 vCPUs (AMD EPYC).", "vibrations by B3LYP-D4 in C-PCM water, in PySCF (13 atoms): 261 s on 16 vCPUs (AMD EPYC).", "relaxation of the lowest candidates by B3LYP-D4 in C-PCM water, in PySCF, 4 runs (2 to 11 atoms): 16 to 324 s each on 4 vCPUs (AMD EPYC, Intel Xeon).", "vibrations by B3LYP-D4 in C-PCM water, in PySCF, 4 runs (2 to 11 atoms): 7 to 174 s each on 4 vCPUs (AMD EPYC, Intel Xeon).", "search by a learned potential (OrbMol-v2) plus a model of solvation, 3 runs (2 to 9 atoms): 9 to 290 s each on 4 vCPUs (AMD EPYC).", "def2-TZVPD single points in PySCF, in four functionals in SMD water, and in ωB97M-V also in C-PCM and a vacuum, 5 runs (2 to 13 atoms): 9 to 472 s each on 4 vCPUs (AMD EPYC, Intel Xeon)."]}